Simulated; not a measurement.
{"material": "amorphous Sn₆₆In₁₆Si₁₂Zn₆ oxide", "family": "amorphous oxide semiconductors", "design": {"base": "Sn", "second": "Zn", "second_percent": 6, "third": "In", "third_percent": 16, "fourth": "Si", "fourth_percent": 12}, "nominal_atomic_percent": {"In": 5.59, "O": 65.03, "Si": 4.2, "Sn": 23.08, "Zn": 2.1}, "method": "One cell of this glass, which learned potentials quenched from the melt and DFT then relaxed. One cell's values scatter about the glass's. Springs kept the hot anions from pairing. So fast a quench leaves more disorder than a real glass has, and the composition may really crystallise or unmix. VASP then calculated the cells in r²SCAN+rVV10 at one k-point, without spin. A cell counts as relaxed if no force is over 0.15 eV/Å. A learned potential proposes how the ions follow a strain or a field, and directions in which it slides are pinned. That can leave one cell's modulus a fifth too high. The moduli are Voigt's averages, an upper bound. Neighbours are counted within 1.32 times the cation's usual distance to its three nearest anions, and their means are over the cations. The mean bond length averages each kind of bond's median. The formation energy is from the elements' crystals and molecules, whose runs had their own cutoff and k-meshes, with no correction. The electrons' responses are plain r²SCAN's. ε∞ is from our DFT code, by perturbation theory on a 3×3×3 mesh, with the cells as VASP had relaxed them. The ions' part of κ is VASP's, with Born charges from a finite field at one k-point. The spectrum is VASP's, of independent electrons on a 3×3×3 mesh, with the empty bands raised by HSE06's shift. Tauc's line is fitted where α is 30,000 to 200,000 per cm, and no gap is given where it ends well below the cells' lowest transitions. The index is at 633 nm, from our DFT code's ε∞, with that spectrum's dispersion.", "check_against_measurements": {"summary": "Against measurements on dense films and bulk glasses of oxides and oxynitrides, this method's mean error, and its root-mean-square error in a change, were: density 1% low and 5% (45 cases); Young's modulus 18% low and 21% (29 cases); index 1% high and 3% (34 cases); dielectric constant κ 3% low and 37% (76 cases); Tauc gap 13% low and 23% (31 cases, and 1 with no value). Over amorphous materials of all sorts, they were 1% high and 2% for 50 bond lengths, and 1% high and 13% for 53 coordination numbers. No formation energy or thermal conductivity was compared. Those cases had ε∞ from VASP's finite field at one k-point, so the index and κ with our DFT code's ε∞ haven't been compared with measurements.", "properties": {"density": {"bar": "met", "least_change_taken_as_resolved": "12%"}, "Young's modulus": {"bar": "missed, with an error in a change of 21% (23% among films), against a bar of 11% and 64% for predicting no change", "least_change_taken_as_resolved": "26%"}, "refractive index": {"bar": "missed, with an error in a change of 4.1% among films, against a bar of 3.5% and 19% for predicting no change", "least_change_taken_as_resolved": "7%"}, "dielectric constant κ": {"bar": "missed, with an error in a change of 37% (45% among films), against a bar of 15% and 90% for predicting no change", "least_change_taken_as_resolved": "57%"}, "mean bond length": {"bar": "missed, with an error in a change of 2.7% among films, against a bar of 2% and 22% for predicting no change", "least_change_taken_as_resolved": "4%"}, "mean coordination number": {"bar": "missed, with an error in a change of 13% (15% among films), against a bar of 10% and 69% for predicting no change", "least_change_taken_as_resolved": "17%"}}}, "atoms_in_the_cell": {"In": 6, "O": 65, "Si": 4, "Sn": 23, "Zn": 2}, "density_g_per_cm3": 6.183, "youngs_modulus_gpa": 123.429, "mean_coordination": 5.571, "mean_bond_length_angstrom": 2.053, "formation_energy_ev_per_atom": -1.86, "static_dielectric_constant": 14.617, "refractive_index": 2.082, "tauc_gap_ev": 2.356, "bulk_modulus_gpa": 114.17, "shear_modulus_gpa": 46.76, "electronic_dielectric_constant": 4.124, "hse06_gap_between_levels_at_gamma_ev": 2.306, "failures": [], "structure_from_the_learned_potential": {"cubic_cell_side_angstrom": 10.836, "positions_angstrom": {"In": [[0.345, 8.451, 10.802], [6.802, 10.277, 10.577], [3.543, 2.306, 9.879], [6.259, 4.852, 8.909], [0.128, 5.818, 2.148], [9.335, 9.982, 2.883]], "O": [[6.226, 3.61, 1.926], [10.525, 1.392, 8.112], [2.694, 10.341, 5.346], [8.092, 8.44, 4.039], [9.893, 6.959, 10.111], [10.738, 1.283, 2.582], [4.07, 6.552, 8.628], [4.152, 4.389, 9.696], [9.763, 4.695, 0.592], [3.558, 9.174, 7.508], [7.591, 8.854, 6.798], [10.453, 4.464, 6.222], [2.359, 7.998, 10.096], [7.863, 2.398, 7.177], [1.289, 8.25, 6.001], [0.942, 7.651, 1.816], [6.81, 2.995, 4.882], [5.904, 0.234, 6.159], [3.084, 6.357, 6.162], [7.305, 3.25, 9.959], [1.551, 2.196, 0.009], [6.58, 8.492, 1.145], [1.384, 10.243, 0.465], [7.772, 0.302, 8.86], [10.684, 9.713, 9.145], [5.129, 9.318, 9.643], [2.259, 3.191, 8.281], [10.052, 3.751, 8.765], [2.401, 0.358, 8.978], [5.207, 4.145, 7.174], [0.314, 9.691, 3.743], [9.786, 10.303, 6.342], [7.894, 4.946, 7.317], [1.231, 1.687, 5.866], [6.558, 0.579, 1.538], [8.293, 5.959, 4.913], [6.59, 6.833, 8.211], [9.553, 2.676, 4.547], [1.28, 5.669, 8.104], [9.614, 1.381, 10.656], [0.948, 5.942, 4.283], [7.91, 8.708, 9.565], [2.444, 4.028, 5.848], [3.449, 7.451, 3.763], [4.323, 6.261, 1.256], [8.584, 2.85, 2.234], [2.65, 0.389, 2.635], [4.981, 1.915, 3.204], [5.367, 8.193, 5.89], [8.742, 6.442, 2.298], [3.541, 3.143, 1.369], [4.887, 1.552, 8.362], [7.892, 0.241, 3.956], [9.324, 9.08, 1.058], [3.9, 1.854, 5.88], [6.279, 6.636, 3.337], [1.516, 5.356, 0.179], [0.325, 3.756, 2.563], [3.769, 9.166, 1.437], [2.42, 2.825, 3.725], [4.239, 0.62, 0.19], [9.843, 7.321, 7.181], [5.304, 9.59, 3.514], [7.119, 5.813, 10.762], [4.417, 4.57, 3.584]], "Si": [[2.57, 2.462, 5.261], [4.669, 3.432, 2.475], [7.825, 6.874, 3.597], [10.048, 2.674, 3.024]], "Sn": [[5.197, 8.19, 8.006], [5.805, 2.178, 6.666], [1.783, 2.084, 1.984], [0.516, 0.689, 9.911], [5.014, 7.79, 2.32], [9.002, 9.665, 8.086], [7.03, 1.875, 3.149], [0.535, 3.016, 7.312], [3.332, 4.838, 7.647], [4.576, 0.143, 2.152], [7.857, 4.188, 0.822], [7.989, 6.848, 6.788], [6.691, 9.672, 5.054], [3.259, 6.208, 10.494], [10.824, 5.234, 9.762], [3.231, 9.817, 10.28], [8.483, 3.812, 5.787], [8.711, 2.092, 9.023], [8.163, 7.52, 0.345], [3.319, 8.426, 5.595], [0.727, 10.237, 5.599], [0.553, 6.402, 6.314], [2.902, 5.513, 4.32]], "Zn": [[3.684, 0.305, 7.283], [1.764, 9.406, 2.406]]}}, "structure_relaxed_by_dft": {"cubic_cell_side_angstrom": 10.809, "positions_angstrom": {"In": [[0.341, 8.432, 10.784], [6.781, 10.269, 10.547], [3.542, 2.308, 9.857], [6.245, 4.825, 8.889], [0.115, 5.797, 2.148], [9.329, 9.974, 2.87]], "O": [[6.21, 3.623, 1.917], [10.506, 1.378, 8.083], [2.692, 10.309, 5.31], [8.093, 8.416, 4.022], [9.864, 6.934, 10.091], [10.699, 1.261, 2.576], [4.043, 6.553, 8.594], [4.155, 4.384, 9.672], [9.744, 4.654, 0.586], [3.546, 9.157, 7.49], [7.558, 8.829, 6.772], [10.432, 4.453, 6.199], [2.349, 7.977, 10.071], [7.852, 2.387, 7.153], [1.275, 8.236, 6.017], [0.937, 7.62, 1.815], [6.79, 3.002, 4.871], [5.899, 0.235, 6.142], [3.084, 6.34, 6.133], [7.29, 3.232, 9.944], [1.538, 2.201, 0.0], [6.552, 8.473, 1.138], [1.383, 10.225, 0.472], [7.753, 0.297, 8.826], [10.655, 9.682, 9.123], [5.117, 9.293, 9.622], [2.26, 3.188, 8.262], [10.032, 3.732, 8.74], [2.399, 0.362, 8.949], [5.199, 4.151, 7.133], [0.319, 9.647, 3.743], [9.744, 10.279, 6.31], [7.892, 4.927, 7.324], [1.229, 1.678, 5.839], [6.555, 0.585, 1.545], [8.272, 5.935, 4.904], [6.562, 6.804, 8.197], [9.529, 2.651, 4.553], [1.275, 5.656, 8.085], [9.583, 1.368, 10.636], [0.926, 5.936, 4.272], [7.878, 8.68, 9.527], [2.44, 4.018, 5.831], [3.418, 7.44, 3.739], [4.31, 6.236, 1.254], [8.56, 2.856, 2.247], [2.643, 0.398, 2.636], [4.97, 1.924, 3.197], [5.351, 8.158, 5.867], [8.712, 6.401, 2.287], [3.534, 3.142, 1.35], [4.894, 1.562, 8.353], [7.878, 0.241, 3.956], [9.293, 9.061, 1.051], [3.898, 1.848, 5.862], [6.256, 6.631, 3.347], [1.52, 5.33, 0.184], [0.33, 3.736, 2.559], [3.754, 9.144, 1.434], [2.423, 2.837, 3.702], [4.242, 0.623, 0.191], [9.798, 7.31, 7.181], [5.289, 9.568, 3.512], [7.103, 5.798, 10.729], [4.41, 4.578, 3.577]], "Si": [[2.569, 2.454, 5.237], [4.657, 3.439, 2.464], [7.809, 6.852, 3.587], [10.023, 2.659, 3.028]], "Sn": [[5.189, 8.176, 7.981], [5.797, 2.176, 6.65], [1.769, 2.081, 1.971], [0.516, 0.683, 9.884], [4.995, 7.77, 2.315], [8.98, 9.628, 8.057], [7.015, 1.871, 3.154], [0.543, 3.005, 7.289], [3.331, 4.833, 7.619], [4.565, 0.148, 2.154], [7.837, 4.182, 0.825], [7.951, 6.823, 6.773], [6.682, 9.646, 5.033], [3.25, 6.19, 10.462], [10.8, 5.214, 9.74], [3.223, 9.794, 10.254], [8.463, 3.804, 5.777], [8.691, 2.081, 8.999], [8.134, 7.505, 0.336], [3.307, 8.4, 5.582], [0.724, 10.218, 5.591], [0.538, 6.392, 6.308], [2.876, 5.496, 4.298]], "Zn": [[3.678, 0.314, 7.261], [1.781, 9.353, 2.423]]}}, "run_times": ["r²SCAN response to a field in our DFT code, 4 runs (98 to 100 atoms): 28 to 35 s each on one H100."]}